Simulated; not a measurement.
{"formula": "SrLaZn4", "space_group": "P6/mmm", "property": "electric field gradients and quadrupole couplings", "method": {"name": "r²SCAN", "program": "dft", "known_error": "In our tests on 74 crystals, 83 quadrupole couplings of various elements lay typically 10% from the measured ones, and within 25% four times in five, though small ones can be far off."}, "notes": ["The gradients are for atoms at rest. Vzz is the tensor's principal value of largest size. A coupling is the size of eQVzz/h, for the isotope's tabulated quadrupole moment Q (Stone, IAEA, INDC(NDS)-0833, 2021)."], "caution": "Some of these results are doubtful; see the notes after them.", "structure": {"cell": {"a": 4.633, "c": 7.726}, "sites": [["Sr", "1a", 0, 0, 0], ["La", "1b", 0, 0, 0.5], ["Zn", "4h", "1/3", "2/3", 0.2831]], "relaxed_in": "r²SCAN", "starting_structure": "a guess, made by putting other elements into another crystal's structure, and relaxing or resizing it with learned potentials"}, "values": {"sites": {"Sr": {"Vzz_1e21_V_per_m2": -4.52, "asymmetry": 0.0, "isotope": "87Sr", "quadrupole_coupling_size_MHz": 33.3, "highest_NQR_line_MHz": 5.55}, "La": {"Vzz_1e21_V_per_m2": 5.32, "asymmetry": 0.0, "Vzz_axis": "along c", "isotope": "139La", "quadrupole_coupling_size_MHz": 26.5, "highest_NQR_line_MHz": 5.68}, "Zn": {"Vzz_1e21_V_per_m2": 8.1, "asymmetry": 0.0, "isotope": "67Zn", "quadrupole_coupling_size_MHz": 23.9, "highest_NQR_line_MHz": 7.17}}}, "ground_state": {"method": "r²SCAN", "program": "dft", "energy_above_hull_meV_per_atom": 0, "magnetic_order": "none"}, "notes_on_the_results": {"notes": ["At Sr and Zn, a coarser mesh of k-points may change the gradient by up to a quarter, or by 0.04 × 10²¹ V/m² where it is small.", "The remaining notes are on the crystal's structure and ground state.", "Learned potentials relaxed some other structures of this formula and put them higher, and DFT didn't calculate them, so one may still be lower."]}, "run_times": {"this_property": ["r²SCAN single point with electric field gradients, 2 runs (6 atoms): 19 s (1,764 k-points) and 29 s (3,300 k-points) on 4 vCPUs (AMD EPYC)."]}}